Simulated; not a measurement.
{"formula": "Sr2Cu2ZnO2S2", "space_group": "I4/mmm", "property": "quasiparticle band gap", "method": {"name": "G₀W₀ from r²SCAN with the DFT code's correction for the incomplete basis and the self-energy's off-diagonal terms, without phonons or spin–orbit coupling, but for the values that name the coupling", "program": "The DFT code, with the basis correction and the off-diagonal terms from", "known_error": "In our tests on 40 compounds of Cu, G₀W₀ from r²SCAN with the basis correction and the self-energy's diagonal alone missed 26 measured band gaps by 0.3 eV on average (by 14% in the median) and by 0.8 at worst, and was too wide in 6 and too narrow in 20. It lay from 0.19 eV below to 0.78 eV above the 14 measured optical gaps, which excitons can lower, and differed from them by 7% in the median. Spin–orbit coupling was included in those tests. This record also has the off-diagonal terms, which usually narrow the gaps of Zn's oxides. With them, we have no test against measurement on like compounds."}, "notes": ["For the gap with spin–orbit coupling, each band edge is moved as the coupling moves it in r²SCAN.", "Excitons absorb light below this gap: by some tens of meV in a covalent semiconductor, by up to several tenths of an eV in an oxide, and by 1 to 4 eV where molecular ions or separate groups, such as NO₂⁻ or VO₄³⁻, hold them.", "Coordinates of k are in the reciprocal axes of the conventional cell."], "caution": "Some of these results are doubtful; see the notes after them.", "structure": {"cell": {"a": 3.99, "c": 17.769}, "sites": [["Sr", "4e", 0, 0, 0.4081], ["Cu", "4d", 0, 0.5, 0.25], ["Zn", "2a", 0, 0, 0], ["O", "4c", 0, 0.5, 0], ["S", "4e", 0, 0, 0.1737]], "relaxed_in": "r²SCAN", "starting_structure": "a calculated one from the Materials Project"}, "values": {"band_gap_eV": 2.55, "gap_type": "direct, or nearly so", "valence_top_at": "Γ", "conduction_bottom_at": "Γ", "least_direct_gap_eV": 2.55, "numerical_error_eV": 0.25, "quasiparticle_weight_at_valence_top": 0.73, "quasiparticle_weight_at_conduction_bottom": 0.81, "gap_between_the_same_states_in_r²SCAN_eV": 1.56, "gap_between_the_same_states_with_bare_exchange_eV": 10.9, "band_gap_with_spin_orbit_eV": 2.54, "least_direct_gap_with_spin_orbit_eV": 2.54}, "measured": ["Measured: band gap 2.7 eV.", "Measured: band gap 2.5 eV."], "ground_state": {"method": "r²SCAN", "program": "dft", "energy_above_hull_meV_per_atom": 76, "band_gap_eV": 1.28, "magnetic_order": "none"}, "notes_on_the_results": {"notes": ["Other k-points, in another valley or along a flat band, lie so near an edge in energy that whether the gap is direct is too close to tell. Taken at face value, the valence band is 0.02 eV lower at the zone-boundary point k = (0, 0, 1) than at Γ.", "In r²SCAN the valence-band top is at the zone-boundary point k = (0.5, 0.5, 0.5), where G₀W₀'s band is too near its own top to tell which is higher.", "In r²SCAN, G₀W₀'s two edge states lie 0.28 eV farther apart than r²SCAN's own band edges.", "On 147 k-points, with the screening and the empty bands cut off at 100 eV, G₀W₀'s gap is an unconverged 2.09 eV between the two states that form the edges with the basis correction, but before the bands mix. Extrapolating the mesh, from 72 and 147 points, changes that by 0.00 eV. The DFT code's own correction for the incomplete basis, taken from two further runs on that finer mesh, one without it and one with it and with the program's own choice of bands and screening cutoff, changes it by +0.51 eV. The self-energy's off-diagonal terms, which let the bands mix, are from one more run on that mesh, and change the gap by −0.04 eV. The numerical error is about ±0.25 eV, mostly from the basis. The basis's share of that error isn't measured for this crystal, but is taken as 40% of the correction, and at least 0.25 eV. That of the mixing isn't estimated, and is left out.", "Where r²SCAN mixes Zn's filled 3d levels into the valence top, the off-diagonal terms can undo part of that and raise the top, though no second code has checked by how much.", "The weights Z, the gaps between the same states and any remark on the bands' order are for the states before they mix.", "The compact d levels of Cu and Zn converge very slowly with the basis in GW, so where they form a band edge, the gap rests on the DFT code's correction for that basis, and may be off by a few tenths of an eV. Its accuracy isn't established for Zn, where the error may be larger.", "Spin–orbit coupling changes r²SCAN's gap by under 0.02 eV.", "The quasiparticle equation is linearised, but for the off-diagonal terms' effect, which is the difference between its roots with and without them. The weights Z are from the runs without the basis correction.", "The DFT code gives the quasiparticle levels and their correction for the basis, and our own scripts extrapolate them in k-points and interpolate them onto a denser mesh of k-points."]}, "run_times": {"this_property": ["G₀W₀@r²SCAN quasiparticle energies with their ground state (9 atoms, 72 k-points, 368 bands, 100 eV screening cutoff): 24 s on 4 vCPUs (AMD EPYC).", "G₀W₀@r²SCAN quasiparticle energies with their ground state (9 atoms, 147 k-points, 368 bands, 100 eV screening cutoff): 21 s on 16 vCPUs (AMD EPYC).", "r²SCAN single point with band energies, 2 runs (9 atoms, 64 k-points): 5 s (bands at 1 k-point) and 10 s (bands at 29 k-points) on 4 vCPUs (AMD EPYC).", "G₀W₀@r²SCAN quasiparticle energies without the basis correction, with their ground state (9 atoms, 147 k-points, 368 bands, 100 eV screening cutoff): 69 s on 4 vCPUs (Intel Xeon).", "G₀W₀@r²SCAN quasiparticle energies with the basis correction, with their ground state (9 atoms, 147 k-points, 246 bands, 100 eV screening cutoff): 95 s on 4 vCPUs (Intel Xeon).", "G₀W₀@r²SCAN quasiparticle energies with the basis correction and off-diagonal terms, with their ground state (9 atoms, 147 k-points, 246 bands, 100 eV screening cutoff): 2.5 min on 4 vCPUs (Intel Xeon).", "r²SCAN+SOC single point with band energies (9 atoms, 64 k-points, with a search for the band edges over many further k-points): 9 s on 16 vCPUs (AMD EPYC).", "Together these used 31 vCPU-minutes."]}}